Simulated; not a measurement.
{"formula": "K2S2O6", "space_group": "P321", "property": "relaxed structure and formation energy", "method": {"name": "r²SCAN", "program": "dft", "known_error": "On oxides and halides in our tests, it missed measured formation enthalpies by 0.07 eV per atom and volumes by 1% on average. Its competing phases and elements may have used any of our builds. Put on one zero, their energies agreed within 0.13 meV per atom in nine of ten, but about one magnetic run in fifty ended in another state."}, "notes": ["A learned potential took the relaxation's first steps, and DFT finished it. No distortion of lower symmetry was looked for, except any that an order of spins or orbitals brings, so the crystal may be unstable against one.", "The hull is built from a list of measured and predicted phases of these elements, in the same method. Most of those were relaxed by a learned potential and then loosely by DFT, which in a few left the potential's cell as it was.", "A label such as K1 counts that element's sites, in the structure's order.", "The formation energy is relative to bcc K, orthorhombic S₈ and O₂ molecules.", "The gap in r²SCAN is typically 20 to 30% too narrow, by our tests."], "caution": "Some of these results are doubtful; see the notes after them.", "structure": {"cell": {"a": 9.763, "c": 6.31}, "sites": [["K", "3e", 0.2903, 0, 0], ["K", "3f", 0.616, 0, 0.5], ["S", "2c", 0, 0, 0.3263], ["S", "2d", "1/3", "2/3", 0.1057], ["S", "2d", "1/3", "2/3", 0.7623], ["O", "6g", 0.0259, 0.8703, 0.2658], ["O", "6g", 0.1672, 0.6011, 0.1615], ["O", "6g", 0.3015, 0.7928, 0.7018]], "relaxed_in": "r²SCAN", "before_relaxation": {"source": "a calculated one from the Materials Project", "space_group": "P321", "cell": {"a": 9.872, "c": 6.299}, "sites": [["K", "3e", 0.2781, 0, 0], ["K", "3f", 0.6214, 0, 0.5], ["S", "2c", 0, 0, 0.3261], ["S", "2d", "1/3", "2/3", 0.1879], ["S", "2d", "1/3", "2/3", 0.8432], ["O", "6g", 0.0128, 0.8646, 0.2654], ["O", "6g", 0.179, 0.5396, 0.2472], ["O", "6g", 0.246, 0.7439, 0.7854]]}}, "values": {"formation_energy_eV_per_atom": -1.776, "energy_above_hull_meV_per_atom": 27, "cohesive_energy_eV_per_atom": 4.24, "band_gap_eV": 6.01, "gap_is_direct": true, "least_direct_gap_eV": 6.01, "density_g_per_cm3": 2.28, "volume_Å3_per_atom": 17.36, "magnetic_order": "none", "dimensions_of_bonding": 3, "is_polar": false, "nearest_neighbours_Å": {"S–O": 1.46, "K–O": 2.74}, "neighbours": {"K1": "8 O at 2.79 to 3.16 Å [2 more O at 3.60 Å]", "K2": "8 O at 2.74 to 2.99 Å", "S1, S2 and S3": "3 O at 1.46 Å and 1 S at 2.17 to 2.19 Å", "O1": "1 S at 1.46 Å and 3 K (2 at 2.79 and 1 at 3.16 Å)", "O2": "1 S at 1.46 Å and 2 K at 2.74 and 2.82 Å", "O3": "1 S at 1.46 Å and 3 K (1 at 2.80, 1 at 2.86 and 1 at 2.99 Å)"}, "shortest_distances_of_other_pairs_Å": {"K–S": 3.46}, "lowest_mixture_of_other_formulas": [{"formula": "K2S2O7", "space_group": "C2/c", "share_of_atoms": 0.733, "formation_energy_eV_per_atom": -1.808, "structure_is_from": "the Materials Project"}, {"formula": "K2SO4", "space_group": "Pnma", "share_of_atoms": 0.233, "formation_energy_eV_per_atom": -2.047, "structure_is_from": "the Materials Project"}, {"formula": "S", "share_of_atoms": 0.033}], "energy_above_that_mixture_meV_per_atom": 27}, "measured": ["Measured at an unlisted temperature: a = 9.782 Å and c = 6.298 Å (Gomes et al., Journal of Physics Condensed Matter, 1996; COD 1008860). The relaxed volume is 0.2% smaller. In the measured cell, the relaxed fractional coordinates put every atom within 0.20 Å of its measured place.", "Measured: density 2.278 g/cm³ (trigonal).", "Measured: density 2.27 g/cm³ (hexagonal).", "Measured: formation enthalpy -413.6 kcal/mol (298 K).", "Measured: formation enthalpy -1.8153 eV/atom (298 K).", "Measured: volume 17.40 Å³/atom (diffraction)."], "notes_on_the_results": {"notes": ["The crystal's relaxation moved far from the starting structure.", "No moments survive from a start with parallel spins.", "The band gap is direct, at A."]}, "run_times": {"relaxation_and_ground_state": ["The learned potential PET-MAD, first guess at the structure, which DFT may not use (30 atoms): 14 s on 4 vCPUs (AMD EPYC).", "r²SCAN single point (30 atoms, 36 k-points, spin-polarised): 19 s on 16 vCPUs (AMD EPYC).", "r²SCAN single point (30 atoms, 72 k-points): 22 s on 4 vCPUs (AMD EPYC).", "r²SCAN relaxation (30 atoms, 36 k-points, 11 steps): 30 s on 16 vCPUs (AMD EPYC).", "r²SCAN single point with band energies, 2 runs (30 atoms, 36 k-points): 15 s (bands at 19 k-points) and 16 s (bands at 24 k-points) on 16 vCPUs (AMD EPYC).", "Together these used 24 vCPU-minutes."]}}